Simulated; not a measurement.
{"formula": "SrFe(PO4)2", "space_group": "P-1", "property": "band gap", "method": {"name": "HSE06, without phonons or spin–orbit coupling", "program": "dft", "known_error": "In our tests on 44 magnetic insulators of 3d metals, HSE06 missed the measured gap, mostly an edge of absorption, by 0.7 eV on average, and was usually too wide."}, "notes": ["Whether the gap is direct is judged in the zone of the magnetic cell, which is twice as large as the crystal's primitive cell and folds its bands.", "HSE06 can hold up moments and open a false gap in a compound that is really a metal, as many with one d electron or a mixed valence are.", "The remaining notes are on the crystal's structure and ground state.", "r²SCAN+U can choose the wrong magnetic order, or give one to a crystal that really has none."], "structure": {"cell": {"a": 5.347, "b": 7.047, "c": 9.115, "alpha": 109.28, "beta": 99.78, "gamma": 97.86}, "sites": [["Sr", "2i", 0.2425, 0.1932, 0.4335], ["Fe", "2i", 0.1608, 0.8387, 0.0499], ["P", "2i", 0.1079, 0.5696, 0.2631], ["P", "2i", 0.3502, 0.0345, 0.8026], ["O", "2i", 0.0684, 0.4003, 0.1021], ["O", "2i", 0.1014, 0.4715, 0.6468], ["O", "2i", 0.1158, 0.9659, 0.8711], ["O", "2i", 0.1222, 0.7799, 0.2475], ["O", "2i", 0.2468, 0.0052, 0.6289], ["O", "2i", 0.3429, 0.559, 0.3811], ["O", "2i", 0.4395, 0.0963, 0.1876], ["O", "2i", 0.4974, 0.7506, 0.0832]], "relaxed_in": "r²SCAN+U (U = 2.5 eV on Fe)", "starting_structure": "a calculated one from the Alexandria database"}, "values": {"band_gap_eV": 1.34, "gap_type": "direct", "least_direct_gap_eV": 1.34, "sizes_of_the_largest_moments_within_atomic_spheres_μB": {"Fe": 3.96, "O": 0.42}}, "ground_state": {"method": "r²SCAN+U", "program": "dft", "energy_above_hull_meV_per_atom": 136, "band_gap_eV": 0.25, "magnetic_order": "antiferromagnetic"}, "run_times": {"this_property": ["HSE06 single point with band energies, 2 runs (48 atoms, 18 k-points, spin-polarised): 1.7 min (bands at 6 k-points) and 2.0 min (bands at 7 k-points) on 32 vCPUs (AMD EPYC)."]}}